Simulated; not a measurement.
{"formula": "Cd(H2PO2)2", "space_group": "C2/c", "property": "band gap under pressure", "method": {"name": "r²SCAN+rVV10, from cells of slightly less and more volume with the shape and atoms relaxed, at 0 K", "program": "dft", "known_error": "In our tests of r²SCAN on nine mostly stiff crystals without moments, the gap's dE/d ln V was on average 1.0 eV from the measured one and its dE/dP 7 meV per GPa, though a soft crystal's error per GPa can be many times that."}, "notes": ["Its molecules, chains or layers are only weakly bound to one another, so the modulus, and any slope per GPa, is rough.", "The remaining notes are on the crystal's structure and ground state.", "The gap in r²SCAN+rVV10 is typically 20 to 30% too narrow, by our tests."], "caution": "Some of these results are doubtful; see the notes after them.", "values": {"gap_slope_with_pressure_meV_per_GPa": 1.3, "gap_slope_with_log_volume_eV": -0.03, "least_direct_gap_slope_with_log_volume_eV": -0.01, "hydrostatic_bulk_modulus_GPa": 23.9}, "structure": {"cell": {"a": 15.118, "b": 5.468, "c": 6.397, "beta": 103.09}, "sites": [["Cd", "4e", 0, 0.1759, 0.25], ["H", "8f", 0.1706, 0.2114, 0.9423], ["H", "8f", 0.2215, 0.3005, 0.6512], ["P", "8f", 0.1427, 0.3095, 0.734], ["O", "8f", 0.0727, 0.1322, 0.6077], ["O", "8f", 0.1153, 0.4272, 0.246]], "relaxed_in": "r²SCAN+rVV10", "starting_structure": "a measured one from the Crystallography Open Database"}, "ground_state": {"method": "r²SCAN+rVV10", "program": "dft", "energy_above_hull_meV_per_atom": 50, "band_gap_eV": 5.21, "magnetic_order": "none"}, "notes_on_the_results": {"notes": ["With 2% less and more volume (steps of 0.02 in ln V), and the shape and atoms relaxed, the pressure changes by +0.53 and −0.43 GPa, which is a bulk modulus of 23.9 GPa. Each 1% of volume changes a by 0.61%, b by 0.10% and c by 0.36%, and the angles too.", "The r²SCAN+rVV10 gap changes by +1 meV when squeezed and by −1 meV when stretched, so dE/d ln V is −0.03 eV and dE/dP is 1.3 meV per GPa.", "The least direct gap changes by +1 meV when squeezed and by +1 meV when stretched, so its dE/d ln V is −0.01 eV and its dE/dP is 0.3 meV per GPa. The two sides differ, so that slope is rough.", "A slope of under 1 eV in the volume is within the method's error, so even its sign is unsure."]}, "run_times": {"this_property": ["r²SCAN+rVV10 relaxation in a fixed cell, 9 runs (22 atoms, 200 k-points): from 10 s (1 step) to 27 s (8 steps) on 16 vCPUs (AMD EPYC), summing to 3.2 min.", "r²SCAN+rVV10 single point with band energies, 3 runs (22 atoms, bands at 55 k-points): from 8 s (36 k-points) to 10 s (48 k-points) on 16 vCPUs (AMD EPYC), summing to 27 s.", "Together these used 58 vCPU-minutes."]}}